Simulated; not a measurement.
{"formula": "SrLaO2(O2)", "space_group": "Cm", "property": "surface energy and band edges", "of": {"face": "(1 1 -1)", "terminations": ["O, with O at 0.60 Å and SrLa at 1.02 Å beneath it as cut", "O, with O at 0.47 Å and SrLa at 0.88 Å beneath it as cut"]}, "method": {"name": "r²SCAN on a slab, with HSE06 for the band edges that are marked so", "program": "dft", "known_error": "Magnets with a gap are untested, and on ten faces of other crystals ionisation energies were on average 0.8 eV too low in r²SCAN and 0.4 eV off in HSE06, and up to 1.7 and 1.1 too low."}, "notes": ["The slab was started in the crystal's magnetic order, and no other was tried at the face.", "The band edges given are the crystal's own.", "The surface stress is rough: in our test on one face of a metal, it went from 0.8 to 1.9 N/m with the mesh and the thickness.", "The moments are sizes, for each element's outermost atoms, however deep those lie. Each is within a sphere whose radius is about 0.4 of its atom's shortest bond, so a change in that bond at the face changes the value by that alone.", "The cut breaks 6.5 La–O (2.37 to 2.86 Å) and 6.5 Sr–O (2.43 to 2.85 Å) bonds per nm², for the two new faces together.", "The slab's two sides differ, so its energy and stress are their means, and any pair of numbers is in the order of the terminations.", "The slab's atoms weren't shaken in DFT, so any distortion that orders the orbitals at the face may have been missed. In our tests with a U on six faces whose ions have a choice of orbitals, shaking lowered two surface energies, by 12 and 23%.", "The slab is bare and stoichiometric. A learned potential (PET-OMat) chose its cut and starting positions, from which r²SCAN relaxed it, with its middle held. A reconstruction may have been missed.", "The remaining notes are on the crystal's structure and ground state.", "Where the moments lie on non-metals, the gap in r²SCAN can be far narrower than a hybrid functional's.", "r²SCAN can choose the wrong magnetic order, or give one to a crystal that really has none."], "caution": "Some of these results are doubtful; see the notes after them.", "structure": {"cell": {"a": 6.924, "b": 4.14, "c": 7.007, "beta": 97.97}, "sites": [["Sr", "2a", 0, 0, 0], ["La", "2a", 0.3975, 0, 0.418], ["O", "2a", 0.0513, 0, 0.3739], ["O", "2a", 0.3538, 0, 0.0932], ["O", "2a", 0.6332, 0, 0.7701], ["O", "2a", 0.7708, 0, 0.654]], "relaxed_in": "r²SCAN", "starting_structure": "a calculated one from the Alexandria database", "slab": {"atoms": 36, "thickness_A": 19.5, "surface_cell": {"a": 4.03, "b": 7.66, "gamma": 81.9}}}, "values": {"mean_surface_energy_J_per_m2": 0.58, "ionisation_energy_eV": [5.16, 4.97], "electron_affinity_eV": [4.87, 4.68], "ionisation_energy_hse06_eV": [6.77, 5.4], "electron_affinity_hse06_eV": [5.02, 3.64], "work_function_eV": [5.03, 4.83], "mean_tensile_surface_stress_averaged_over_directions_N_per_m": 0.7, "outer_atoms_move_out_from_slab_middle_A": [{"O": -0.22}, {"O": -0.14}], "moment_within_spheres_of_topmost_atoms_μB": [{"O": 0.07}, {"O": 0.04}], "their_moment_within_spheres_in_the_crystal_μB": [{"O": 0.01}, {"O": 0.03}]}, "ground_state": {"method": "r²SCAN", "program": "dft", "energy_above_hull_meV_per_atom": 90, "magnetic_order": "ferromagnetic", "kind_of_order_is_decided_in_this_method": false}, "notes_on_the_results": {"notes": ["Those differ slightly, which adds to the error of any difference between the runs, and can by itself fail a check.", "The slab has next to no gap. That may be because its faces have states of their own or charge passes between them, but also because its d or f electrons have filled other orbitals than in the crystal, so all its values are doubtful.", "HSE06 was run on a mesh that is coarse for a slab with no gap, so its band edges are less sure.", "HSE06 changes the step in potential across the face by 0.8 eV, far more than usual, so its band edges are less sure.", "The remaining notes are on the crystal's structure and ground state.", "The magnetic order is undecided, since the lowest states are too close to rank with confidence.", "The gap depends on the order: in r²SCAN and on the same k-points, another state, with opposed spins and no net moment, has a gap that is 0.13 eV wider."]}, "run_times": {"this_property": ["The learned potential PET-OMat, first guess at the structure, which DFT may not use (6 atoms): 9 s on 4 vCPUs (AMD EPYC).", "The learned potential PET-OMat, screening and relaxations of candidate slabs, 4 runs (at most 96 atoms): from 42 s (1 face) to 4.0 min (12 faces) on 16 vCPUs, summing to 7.1 min.", "r²SCAN single point (36 atoms, 28 k-points, spin-polarised, cell with vacuum): 6 s on one H100 GPU.", "r²SCAN single point, 4 runs (spin-polarised): from 8 s (6 atoms, 245 k-points) to 99 s (18 atoms, 49 k-points, cell with vacuum) on 4 vCPUs, summing to 3.0 min.", "r²SCAN single point, 6 runs (spin-polarised): from 30 s (6 atoms, 1,960 k-points) to 7.9 min (36 atoms, 112 k-points, cell with vacuum) on 16 vCPUs, summing to 18 min.", "r²SCAN relaxation in a fixed cell, 2 runs (spin-polarised, cell with vacuum, 7 steps): 58 s (24 atoms, 18 k-points) and 5.7 min (36 atoms, 45 k-points) on 16 vCPUs (AMD EPYC).", "r²SCAN relaxation in a fixed cell (24 atoms, 45 k-points, spin-polarised, cell with vacuum, 6 steps): 7 s on one H100 GPU.", "r²SCAN single point with band energies, 2 runs (36 atoms, 112 k-points, bands at 35 k-points, spin-polarised, cell with vacuum): 4.8 to 6.8 min each on 16 vCPUs (AMD EPYC).", "HSE06 single point with band energies (6 atoms, 75 k-points, bands at 7 k-points, spin-polarised): 22 s on 16 vCPUs (AMD EPYC).", "r²SCAN single point with band energies, 2 runs (6 atoms, bands at 1 k-point, spin-polarised): 8 s (196 k-points) and 11 s (75 k-points) on 4 vCPUs.", "HSE06 single point (24 atoms, 15 k-points, spin-polarised, cell with vacuum): 45 min on 16 vCPUs (Intel Xeon).", "r²SCAN single point, 24 runs (spin-polarised): from 17 s (24 atoms, 15 k-points, cell with vacuum) to 6.3 min (36 atoms, 112 k-points, cell with vacuum) on 16 vCPUs (AMD EPYC), summing to 50 min.", "r²SCAN single point, 2 runs (6 atoms, 280 k-points, spin-polarised): 21 to 29 s each on 4 vCPUs (AMD EPYC).", "r²SCAN relaxation in a fixed cell, 12 runs (spin-polarised, cell with vacuum): from 71 s (24 atoms, 54 k-points, 6 steps) to 4.7 min (36 atoms, 54 k-points, 7 steps) on 16 vCPUs (AMD EPYC), summing to 27 min.", "HSE06 single point, 4 runs (24 atoms, 15 k-points, spin-polarised, cell with vacuum): 2.0 to 2.7 min each on 16 vCPUs (AMD EPYC), summing to 9.2 min.", "Together these used 47 vCPU-hours and 13 s of an H100.", "These runs were for 7 cuts of its faces together."]}}